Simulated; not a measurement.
{"formula": "BaAgTaS4", "space_group": "P2_1/m", "property": "band gap under pressure", "method": {"name": "r²SCAN+rVV10, from cells of slightly less and more volume with the shape and atoms relaxed, at 0 K", "program": "dft", "known_error": "In our tests of r²SCAN on nine mostly stiff crystals without moments, the gap's dE/d ln V was on average 1.0 eV from the measured one and its dE/dP 7 meV per GPa, though a soft crystal's error per GPa can be many times that."}, "notes": ["The slopes leave out spin–orbit coupling, which can change them.", "The remaining notes are on the crystal's structure and ground state.", "r²SCAN+rVV10 puts Cu's and Ag's filled d levels too high, so such a compound's gap is typically 0.6 to 1.1 eV too narrow, and can close."], "caution": "Some of these results are doubtful; see the notes after them.", "structure": {"cell": {"a": 6.109, "b": 7.137, "c": 8.509, "beta": 104.92}, "sites": [["Ag", "2e", 0.2174, 0.25, 0.3802], ["Ba", "2e", 0.2552, 0.25, 0.92], ["Ta", "2e", 0.7017, 0.25, 0.3144], ["S", "2e", 0.8604, 0.25, 0.0973], ["S", "2e", 0.9543, 0.25, 0.5619], ["S", "4f", 0.4649, -0.0007, 0.2714]], "relaxed_in": "r²SCAN+rVV10", "starting_structure": "a calculated one from the Alexandria database"}, "values": {"gap_slope_with_pressure_meV_per_GPa": -65.6, "gap_slope_with_log_volume_eV": 1.72, "least_direct_gap_slope_with_log_volume_eV": -0.12, "hydrostatic_bulk_modulus_GPa": 26.2}, "ground_state": {"method": "r²SCAN+rVV10", "program": "dft", "energy_above_hull_meV_per_atom": 68, "band_gap_eV": 2.33, "band_gap_with_spin_orbit_eV": 2.3, "magnetic_order": "none"}, "notes_on_the_results": {"notes": ["With 2% less and more volume (steps of 0.02 in ln V), and the shape and atoms relaxed, the pressure changes by +0.56 and −0.49 GPa, which is a bulk modulus of 26.2 GPa. Each 1% of volume changes a by 0.20%, b by 0.74% and c by 0.00%, and the angles too.", "The r²SCAN+rVV10 gap changes by −35 meV when squeezed and by +34 meV when stretched, so dE/d ln V is 1.72 eV and dE/dP is −65.6 meV per GPa.", "The least direct gap changes by +3 meV when squeezed and by −2 meV when stretched, so its dE/d ln V is −0.12 eV and its dE/dP is 4.5 meV per GPa.", "A slope of under 1 eV in the volume is within the method's error, so even its sign is unsure."]}, "run_times": {"this_property": ["r²SCAN+rVV10 relaxation in a fixed cell, 7 runs (14 atoms, 120 k-points): from 18 s (4 steps) to 31 s (7 steps) on 16 vCPUs (AMD EPYC), summing to 3.0 min.", "r²SCAN+rVV10 single point with band energies, 3 runs (14 atoms, 24 k-points): from 8 s (bands at 41 k-points) to 10 s (bands at 42 k-points) on 16 vCPUs (AMD EPYC), summing to 27 s.", "Together these used 56 vCPU-minutes."]}}